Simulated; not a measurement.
{"material": "amorphous SiO₂/largely crystalline HfO₂ with an oxide layer of 75% B and 25% Tm", "family": "dipole layers between amorphous silica and largely crystalline hafnia", "design": {"dopant": "Tm", "codopant": "B", "share": 75}, "added_cations_1e14_per_cm2": {"B": 5.44, "Tm": 1.81}, "method": "Learned potentials made this structure. NEP89 quenched the two films, and PET-MAD relaxed them, and then, with every mass set to 25 u, melted the middle of the stack at 5000 K, held it at 3200 K for 4.5 ps, cooled it to 1400 K in 9 ps and then to 100 K, and relaxed it. r²SCAN in our DFT code at 500 eV (PAW, Γ point, dipole correction) then relaxed it for up to 12 steps, towards 0.12 eV/Å. Atoms tagged 0 stayed where the potentials put them, and those tagged 2 moved as one body. The undoped stacks' and crystalline oxides' values were calculated beforehand in our DFT code, with the same PAW files. A threshold shift is the vacuum step of a blank, which is the same stack with a layer of HfO₂, less this stack's. The learned potential is poor for open 4f shells, so it melted Lu in place of Tm, and only the DFT relaxation tells the two apart. There Tm is trivalent, with its 4f electrons held in the core, so their levels are left out of the gap.", "check_against_measurements": "This method missed its check: for six elements, differences between mean shifts were 0.32 V off, where 0.25 was allowed and predicting no change gives 0.44. That supports a large change's direction, and not its size. The other quantities are unchecked. No measured shift was compared for B. No measured shift was compared for Tm.", "limits": "There is no silicon channel, gate metal or fixed charge, and the layer was put at the interface by hand. The potentials have no explicit long-range electrostatics. PET-MAD's energies favour large dipoles more than r²SCAN's do, so it probably exaggerates differences between layers. The slab's free faces can set its gap. The melt's height is fixed by an assumed volume for each oxide, which the added thickness mostly repeats.", "note": "This is one small glass. Its step scatters from glass to glass by 0.6 to 1.2 V, depending on the layer, so only the mean of many is a prediction. A state's shares are as our DFT code divides it among the atoms, and another division would give other shares.", "caution": "Some of these results are doubtful; see the notes after them.", "zero_of_the_shifts": "The blank only adds HfO₂ to HfO₂, which should shift nothing, yet its vacuum step lies 0.26 ± 0.05 V from that of the stack with no layer, for an unknown cause. So the zero of these shifts is unsure by about that much, and those from the blank were mostly more negative than the measured ones. This layer's mean shift is negative from the blank and positive from the stack with no layer, so the calculation doesn't show which way it moves a threshold.", "threshold_shift_of_all_cells_V": {"mean": -0.228, "standard_error": 0.086, "cells": 127, "mean_from_the_stack_with_no_layer": 0.036}, "r2SCAN": {"vacuum_step_hafnia_less_silica_eV": -1.367, "slab_gap_eV": 4.026, "highest_filled_state_shares": {"O": 0.92, "Si": 0.0, "Hf": 0.05, "B": 0.01, "Tm": 0.02}, "lowest_empty_state_shares": {"O": 0.4, "Si": 0.0, "Hf": 0.58, "B": 0.01, "Tm": 0.01}, "threshold_shift_V": -0.277, "largest_force_left_eV_per_angstrom": 0.083, "dopants": {"B": {"effective_coordination_number": 2.72, "oxygen_bond_angstrom": 1.356, "share_of_its_oxygens_on_Si": 0.41, "share_of_its_oxygens_on_Hf": 0.35}, "Tm": {"effective_coordination_number": 4.75, "oxygen_bond_angstrom": 2.17, "share_of_its_oxygens_on_Si": 0.27, "share_of_its_oxygens_on_Hf": 0.36}}, "Si_O_Si_bridges": 44, "oxygens_on_one_Si": 8, "O_O_bonds": 0}, "structure_from_the_learned_potentials": {"cell_angstrom": [10.5, 10.5, 29.0], "elements": "O O O O O O Si Si Si O O O Si O Si Si Si Si O O O O O Si O O O Si O O Si O O O Si O O O Si O O Si O O O O O Si Si O Si O O O O O Si O O Si O Si O Si Si Si O O Si O O O O Hf Hf O Hf Hf O O Hf O O O Hf O O O O O O O Hf O Hf O O O O O Hf Hf O O O Hf Hf Hf O Hf O Hf O O O Hf O Hf O O O O O Hf O O O O O Hf O O Hf O Hf O O O Hf O O Hf Hf O O B B O Tm O O O O O O Tm O O B O B B B O", "tags": "11001100000011010001100001110101101101101100000100001011100001010101011112222112122221212122212121222122211211112112121221211112221211111111221211111111111111111111", "positions_angstrom": [[0.674, 5.592, 12.223], [2.891, 5.682, 10.687], [2.245, 6.961, 6.072], [9.739, 0.756, 5.285], [10.09, 1.206, 10.242], [6.363, 10.116, 10.73], [4.377, 3.445, 6.853], [8.325, 4.834, 6.634], [2.793, 5.748, 7.0], [3.972, 4.904, 6.221], [1.731, 2.239, 8.924], [9.006, 8.667, 5.613], [6.257, 7.939, 13.911], [4.776, 8.087, 13.28], [6.05, 4.673, 8.862], [7.539, 9.542, 11.687], [5.438, 9.182, 6.69], [8.047, 7.608, 6.41], [8.058, 1.578, 7.056], [4.17, 1.927, 12.499], [4.127, 7.971, 10.633], [2.16, 9.079, 7.823], [0.265, 2.458, 6.862], [9.608, 6.411, 8.645], [4.755, 3.789, 8.414], [6.981, 3.988, 10.008], [2.293, 7.594, 12.431], [10.175, 10.198, 10.84], [3.973, 8.956, 6.014], [8.72, 4.534, 11.993], [6.451, 1.424, 6.934], [6.245, 4.051, 12.799], [3.156, 5.247, 13.235], [10.213, 9.863, 7.492], [10.082, 4.957, 11.255], [0.267, 3.676, 10.545], [1.187, 9.284, 5.415], [5.469, 5.99, 9.606], [3.356, 0.885, 11.483], [9.506, 5.06, 7.746], [9.546, 6.049, 10.185], [2.256, 5.972, 12.186], [5.422, 9.258, 8.333], [1.712, 4.614, 7.472], [3.032, 2.526, 6.74], [6.487, 8.022, 6.283], [5.645, 2.652, 6.222], [3.945, 6.553, 9.813], [9.346, 2.083, 6.196], [3.34, 6.514, 8.313], [2.411, 8.58, 6.287], [6.914, 4.845, 7.481], [7.147, 8.248, 12.567], [8.411, 7.38, 8.019], [0.778, 9.425, 9.975], [8.8, 9.353, 10.695], [0.866, 2.218, 10.277], [0.404, 7.352, 8.416], [8.251, 6.157, 5.697], [1.647, 2.975, 7.494], [6.047, 0.08, 6.13], [3.646, 8.411, 12.152], [5.942, 1.275, 8.467], [7.342, 3.824, 11.566], [10.173, 9.781, 5.871], [5.466, 0.021, 9.406], [8.738, 3.546, 5.712], [4.098, 0.614, 10.076], [0.667, 8.96, 8.436], [6.445, 2.126, 14.336], [3.296, 9.983, 12.255], [8.152, 10.471, 12.943], [3.743, 4.073, 18.153], [1.985, 4.379, 22.182], [8.982, 4.372, 22.188], [0.233, 0.237, 21.891], [0.238, 6.962, 23.284], [7.162, 7.815, 19.608], [5.466, 9.325, 19.978], [7.236, 5.488, 21.904], [9.167, 0.059, 18.292], [7.236, 0.238, 21.897], [5.487, 5.818, 23.715], [0.217, 2.959, 21.7], [3.734, 1.709, 23.283], [8.782, 9.325, 19.848], [1.983, 0.569, 23.701], [1.994, 6.764, 19.634], [5.482, 3.007, 23.668], [8.996, 1.519, 19.727], [1.993, 8.262, 23.647], [3.752, 8.211, 21.695], [0.229, 1.71, 23.283], [5.77, 5.21, 16.252], [3.743, 6.964, 23.283], [8.972, 4.06, 20.014], [8.989, 8.259, 23.661], [3.633, 8.994, 17.834], [1.989, 5.822, 23.707], [1.976, 3.009, 23.65], [5.488, 9.624, 22.179], [0.187, 7.775, 19.53], [8.985, 0.564, 23.708], [3.738, 0.238, 21.889], [5.493, 8.26, 23.658], [7.268, 2.63, 19.601], [5.424, 0.087, 18.413], [5.488, 4.373, 22.191], [0.31, 1.223, 17.971], [3.702, 2.704, 19.588], [1.936, 4.021, 20.018], [5.528, 5.202, 18.363], [5.48, 0.564, 23.706], [8.437, 9.621, 16.505], [2.136, 9.341, 20.049], [7.232, 1.71, 23.29], [5.498, 1.531, 19.799], [8.984, 9.623, 22.181], [6.658, 6.543, 14.559], [8.991, 5.817, 23.712], [3.742, 2.96, 21.702], [3.715, 1.099, 18.03], [3.74, 5.486, 21.898], [1.959, 0.07, 18.458], [6.624, 9.091, 15.131], [5.501, 4.02, 20.076], [7.198, 3.871, 18.102], [8.976, 3.007, 23.666], [7.23, 2.957, 21.705], [1.986, 9.628, 22.175], [8.938, 6.779, 19.818], [0.234, 5.485, 21.898], [3.704, 7.828, 19.661], [3.893, 7.664, 15.722], [0.217, 2.724, 19.567], [0.327, 9.248, 18.16], [7.202, 0.972, 17.876], [6.494, 8.843, 17.599], [1.785, 5.216, 18.092], [7.16, 6.434, 18.206], [0.232, 8.21, 21.698], [7.24, 6.964, 23.29], [8.888, 5.297, 18.125], [7.242, 8.208, 21.7], [0.006, 10.332, 12.423], [3.971, 2.575, 13.616], [3.84, 7.794, 17.002], [1.933, 1.629, 11.35], [3.809, 5.434, 15.171], [8.199, 5.504, 16.143], [2.112, 5.297, 16.251], [7.385, 2.261, 12.081], [3.791, 3.108, 14.708], [5.412, 6.733, 19.937], [0.136, 3.965, 18.01], [7.738, 0.703, 15.025], [1.97, 1.52, 19.841], [0.095, 6.475, 17.972], [7.205, 9.044, 16.454], [9.673, 0.979, 14.386], [6.944, 5.708, 15.693], [9.539, 0.302, 13.258], [6.627, 2.741, 13.179], [3.948, 6.686, 17.882]]}, "structure_after_r2SCAN": {"cell_angstrom": [10.5, 10.5, 29.0], "elements": "O O O O O O Si Si Si O O O Si O Si Si Si Si O O O O O Si O O O Si O O Si O O O Si O O O Si O O Si O O O O O Si Si O Si O O O O O Si O O Si O Si O Si Si Si O O Si O O O O Hf Hf O Hf Hf O O Hf O O O Hf O O O O O O O Hf O Hf O O O O O Hf Hf O O O Hf Hf Hf O Hf O Hf O O O Hf O Hf O O O O O Hf O O O O O Hf O O Hf O Hf O O O Hf O O Hf Hf O O B B O Tm O O O O O O Tm O O B O B B B O", "tags": "11001100000011010001100001110101101101101100000100001011100001010101011112222112122221212122212121222122211211112112121221211112221211111111221211111111111111111111", "positions_angstrom": [[0.619, 5.463, 12.199], [2.853, 5.582, 10.609], [2.245, 6.961, 6.072], [9.739, 0.756, 5.285], [10.005, 1.184, 10.146], [6.23, 10.061, 10.739], [4.377, 3.445, 6.853], [8.325, 4.834, 6.634], [2.793, 5.748, 7.0], [3.972, 4.904, 6.221], [1.731, 2.239, 8.924], [9.006, 8.667, 5.613], [6.114, 7.664, 13.704], [4.656, 7.963, 13.125], [6.05, 4.673, 8.862], [7.409, 9.392, 11.629], [5.438, 9.182, 6.69], [8.047, 7.608, 6.41], [8.058, 1.578, 7.056], [4.11, 1.742, 12.392], [4.004, 7.932, 10.554], [2.16, 9.079, 7.823], [0.265, 2.458, 6.862], [9.608, 6.411, 8.645], [4.755, 3.789, 8.414], [6.989, 3.941, 9.966], [2.212, 7.413, 12.391], [10.041, 10.202, 10.814], [3.973, 8.956, 6.014], [8.665, 4.465, 11.982], [6.451, 1.424, 6.934], [6.17, 3.836, 12.686], [3.085, 4.948, 13.069], [10.213, 9.863, 7.492], [10.01, 4.896, 11.221], [0.179, 3.638, 10.459], [1.187, 9.284, 5.415], [5.461, 5.968, 9.633], [3.225, 0.768, 11.387], [9.506, 5.06, 7.746], [9.509, 6.036, 10.183], [2.2, 5.804, 12.103], [5.422, 9.258, 8.333], [1.712, 4.614, 7.472], [3.032, 2.526, 6.74], [6.487, 8.022, 6.283], [5.645, 2.652, 6.222], [3.918, 6.492, 9.799], [9.346, 2.083, 6.196], [3.34, 6.514, 8.313], [2.411, 8.58, 6.287], [6.914, 4.845, 7.481], [7.042, 8.004, 12.389], [8.411, 7.38, 8.019], [0.691, 9.424, 9.988], [8.682, 9.335, 10.632], [0.789, 2.18, 10.225], [0.404, 7.352, 8.416], [8.251, 6.157, 5.697], [1.647, 2.975, 7.494], [6.047, 0.08, 6.13], [3.497, 8.307, 12.066], [5.942, 1.275, 8.467], [7.333, 3.705, 11.516], [10.173, 9.781, 5.871], [5.415, 0.016, 9.386], [8.738, 3.546, 5.712], [3.997, 0.554, 9.99], [0.667, 8.96, 8.436], [6.195, 1.812, 14.079], [3.1, 9.867, 12.156], [7.921, 10.253, 12.95], [3.33, 3.509, 17.818], [1.546, 3.675, 21.863], [8.543, 3.669, 21.869], [-0.206, -0.467, 21.572], [-0.201, 6.258, 22.964], [6.756, 7.184, 19.299], [5.034, 8.682, 19.647], [6.797, 4.784, 21.584], [8.806, -0.611, 18.032], [6.797, -0.465, 21.578], [5.048, 5.114, 23.396], [-0.222, 2.255, 21.38], [3.295, 1.005, 22.964], [8.381, 8.66, 19.577], [1.544, -0.135, 23.381], [1.611, 6.104, 19.289], [5.043, 2.303, 23.349], [8.546, 0.87, 19.414], [1.554, 7.558, 23.328], [3.313, 7.507, 21.376], [-0.21, 1.006, 22.963], [5.471, 4.779, 15.912], [3.304, 6.26, 22.964], [8.529, 3.396, 19.705], [8.55, 7.556, 23.341], [3.258, 8.437, 17.532], [1.55, 5.118, 23.387], [1.538, 2.305, 23.33], [5.05, 8.92, 21.86], [-0.21, 7.113, 19.234], [8.546, -0.14, 23.389], [3.299, -0.465, 21.57], [5.054, 7.556, 23.339], [6.849, 2.011, 19.276], [5.014, -0.526, 18.079], [5.049, 3.669, 21.872], [-0.095, 0.588, 17.698], [3.29, 2.09, 19.248], [1.511, 3.349, 19.686], [5.138, 4.602, 18.029], [5.041, -0.14, 23.387], [8.199, 9.026, 16.248], [1.733, 8.675, 19.736], [6.793, 1.006, 22.971], [5.105, 0.878, 19.467], [8.545, 8.919, 21.862], [6.495, 6.272, 14.375], [8.552, 5.113, 23.393], [3.303, 2.256, 21.383], [3.309, 0.517, 17.725], [3.301, 4.782, 21.579], [1.563, -0.549, 18.168], [6.302, 8.786, 14.961], [5.07, 3.364, 19.738], [6.77, 3.268, 17.775], [8.537, 2.303, 23.347], [6.791, 2.253, 21.386], [1.548, 8.924, 21.856], [8.53, 6.123, 19.513], [-0.204, 4.781, 21.578], [3.304, 7.19, 19.33], [3.442, 7.198, 15.379], [-0.213, 2.063, 19.258], [-0.06, 8.615, 17.91], [6.794, 0.4, 17.453], [6.224, 8.284, 17.352], [1.322, 4.568, 17.77], [6.761, 5.827, 17.894], [-0.207, 7.506, 21.378], [6.802, 6.26, 22.971], [8.484, 4.685, 17.817], [6.803, 7.504, 21.381], [-0.229, 10.382, 12.413], [3.901, 2.239, 13.576], [3.445, 7.279, 16.662], [1.818, 1.547, 11.311], [3.432, 4.948, 15.066], [7.886, 4.936, 15.845], [1.605, 4.721, 15.938], [7.425, 2.119, 11.962], [3.563, 2.676, 14.679], [4.991, 6.075, 19.608], [-0.316, 3.314, 17.705], [7.37, 0.454, 15.086], [1.566, 0.869, 19.554], [-0.322, 5.853, 17.667], [6.934, 8.559, 16.212], [9.334, 0.74, 14.489], [6.661, 5.28, 15.398], [9.262, 0.166, 13.295], [6.544, 2.504, 13.001], [3.599, 6.132, 17.487]]}, "notes_on_the_results": {"known_limit": "Where our DFT code holds a lanthanide's 4f shell in the core, it uses pslibrary's PAW files with an added f projector. That projector was set by agreement with VASP, so a repeat in VASP isn't wholly independent. "}, "run_times": ["melt and quench of 2 cells with the learned potential PET-MAD, 64 runs (164 atoms): 2,099 to 4,952 s each on 4 vCPUs (AMD EPYC, Intel Xeon).", "r²SCAN relaxation in our DFT code, 128 runs (164 atoms): 104 to 811 s each on 16 vCPUs (AMD EPYC, Intel Xeon).", "HSE06 single point in our DFT code, 4 runs (164 atoms): 453 to 1,046 s each on 16 vCPUs (AMD EPYC, Intel Xeon)."]}